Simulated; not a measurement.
{"formula": "Zn5In2S8", "space_group": "I-4m2", "property": "large polarons", "method": {"name": "r²SCAN, by Fröhlich's model and Feynman's solution of it, from the band masses, the Born charges and the vibrations at Γ", "program": "dft", "known_error": "In our tests on six simple semiconductors and halides, the electrons' coupling lay within 20% of the value that follows from measurements in five (listed by Devreese, arXiv:cond-mat/0004497) and was half of it in CuCl (whose measured phonon we took from memory), and holes, edges of d or f bands and compounds of Pb, Bi or Po weren't tested."}, "notes": ["Spin–orbit coupling is left out. Where an edge is made of the levels of In, other than s levels, it can change that carrier's mass severalfold, and the other values change with the mass.", "Masses are in electron masses, at the polar phonons' energy from each band edge, and α is the Fröhlich coupling. The model leaves out short-range forces, which can trap a carrier whatever its α.", "The remaining notes are on the crystal's structure and ground state.", "The gap in r²SCAN is typically 20 to 30% too narrow, by our tests."], "values": {"electron_frohlich_coupling": 0.662, "electron_polaron_binding_meV": 23, "electron_polaron_mass_m_e": 0.23, "hole_frohlich_coupling": 1.5, "hole_polaron_binding_meV": 53, "hole_polaron_mass_m_e": 1.4, "mean_longitudinal_polar_phonon_meV": 34}, "structure": {"cell": {"a": 7.689, "c": 10.97}, "sites": [["Zn", "2a", 0, 0, 0], ["Zn", "8h", 0.2386, 0.7386, 0.25], ["In", "4f", 0, 0.5, 0.0112], ["S", "8i", 0.2282, 0, 0.6255], ["S", "8i", 0.2428, 0, 0.1299]], "relaxed_in": "r²SCAN", "starting_structure": "a calculated one, made by putting other elements into a structure from the Materials Project or the Crystallography Open Database and relaxing it with the learned potential PET-OMat"}, "ground_state": {"method": "r²SCAN", "program": "dft", "energy_above_hull_meV_per_atom": 27, "magnetic_order": "none"}, "notes_on_the_results": {"notes": ["ε∞ is 5.56 and ε₀ is 9.36, and 1/ε∞ − 1/ε₀, as a mean over directions, is 0.0728. The longitudinal polar modes that screen most lie between 13 and 44 meV. One mean stands for them only roughly.", "Electrons, at Γ: the conductivity mass is 0.20, and α uses ⟨√m⟩² = 0.20. Summed over the polar modes, α is 0.66, and with a mean phonon of 34 meV the length √(ħ/2mω) is 23.5 Å. The polaron is bound by 23.0 meV, and its mass is 0.23.", "Holes, at Γ: the conductivity mass is 1.1, and α uses ⟨√m⟩² = 1.0. Summed over the polar modes, α is 1.50, and with a mean phonon of 34 meV the length √(ħ/2mω) is 10.4 Å. The polaron is bound by 52.6 meV, and its mass is 1.4. By direction and band, the masses run from about 0.28 to 1.9 or more, so one mass stands for them only roughly. The band is no ellipsoid, and by a rough estimate its warping could change the polaron's mass by a tenth to a fifth.", "Each band within 0.12 eV of an edge is calculated out to 0.4 Å⁻¹ from it, and interpolated smoothly between the calculated directions. The conductivity mass is from the carriers' mean squared speed in those bands, by Boltzmann's weights. Their kT is set to two fifths of the phonons' energy, so that a parabolic band's current would be carried at that energy.", "For the coupling and the range of masses, a band is taken as a parabola in each direction, which understates α and the polaron's mass where it flattens further out. Where it doesn't reach the phonons' energy, the parabola is fitted where it comes nearest to that, and is rough. In the coupling, a split-off band counts by its Boltzmann factor at 300 K, or is left out if it's over 0.04 eV away and flat in some direction. A polaron's mass is the conductivity mass times the factor that Feynman's whole solution gives for the ellipsoid that best fits its band."]}, "run_times": {"this_property": ["r²SCAN DFPT Γ-point phonons, permittivity and Born charges with their ground state (15 atoms, 75 k-points, further k-points of its own for the field's response): 3.7 min on 4 vCPUs (Intel Xeon 6975P-C).", "r²SCAN single point with band energies (15 atoms, 3×3×3 k-mesh, bands at 49 k-points): 30 s on 4 vCPUs (Intel Xeon 6975P-C).", "Together these used 17 vCPU-minutes."]}}